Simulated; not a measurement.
{"formula": "CoPd2Pt9", "space_group": "P4/mmm", "property": "magnetic ground state among collinear orders", "method": {"name": "r²SCAN", "program": "dft", "known_error": "On metals of V to Ni other than oxides and halides in our tests, it told rightly whether a magnet has a net moment or is an antiferromagnet in 82 of 96, made strong magnets' net moments 14% too large on average, and gave moments to 13 of 22 that have no magnetic order. Its competing phases and elements may have used any of our builds. Put on one zero, their energies agreed within 0.13 meV per atom in nine of ten, but about one magnetic run in fifty ended in another state."}, "notes": ["The moments are spins alone, and a site's is that within a sphere whose radius is about 0.4 of its atom's shortest bond.", "A label such as Pt1 counts that element's sites, in the structure's order.", "The values with spin–orbit coupling rest on a further run, with no atom moved and the spins started along c. All the others leave it out.", "r²SCAN puts the magnetic metals Cr, Fe and Co too low in energy beside many of their compounds, so one that has been made can seem unstable, most of all where that element is among its competing phases.", "Plain r²SCAN's moments in the antiferromagnetic metals that we tested were about right where the measured ones are large, but 1 to 2 μB too high where those are about 2 μB or less. Plain r²SCAN also gives moments, small or large, to many metals that have no magnetic order."], "caution": "Some of these results are doubtful; see the notes after them.", "structure": {"cell": {"a": 3.898, "c": 11.8}, "sites": [["Co", "1a", 0, 0, 0], ["Pd", "2g", 0, 0, 0.3317], ["Pt", "1c", 0.5, 0.5, 0], ["Pt", "2e", 0, 0.5, 0.5], ["Pt", "2h", 0.5, 0.5, 0.3295], ["Pt", "4i", 0, 0.5, 0.1607]], "relaxed_in": "r²SCAN", "starting_structure": "a calculated one from the Alexandria database"}, "values": {"magnetic_order": "antiferromagnetic", "kind_of_order_is_decided_in_this_method": true, "net_moment_μB_per_formula_unit": 0.0, "site_moments_μB": {"Co": [2.34, -2.34], "Pd": [0.06, -0.06], "Pt1": [0.24, -0.24], "Pt3": [0.14, -0.14], "Pt4": [0.21, -0.21]}, "with_spin_orbit": {"sizes_of_spin_moments_μB": {"Co": 2.32, "Pt": {"from": 0.0, "to": 0.22}}}, "without_it_on_the_same_k_points": {"sizes_of_spin_moments_μB": {"Co": 2.34, "Pt": {"from": 0.0, "to": 0.23}}}, "list_of_orders": [{"order": "parallel spins", "energy_meV_per_magnetic_atom": 0}, {"order": "the ground state's order (spins opposed in none of the Co–Co pairs at 3.90 Å and all at 11.80 Å)", "energy_meV_per_magnetic_atom": 3.7}, {"order": "spins opposed in 1/4 of the Co–Co pairs at 3.90 Å and all at 11.80 Å", "energy_meV_per_magnetic_atom": 23}, {"order": "spins opposed in half of the Co–Co pairs at 3.90 Å and all at 11.80 Å", "energy_meV_per_magnetic_atom": 32}, {"order": "spins opposed in all of the Co–Co pairs at 3.90 Å and all at 11.80 Å", "energy_meV_per_magnetic_atom": 58}]}, "ground_state": {"method": "r²SCAN", "program": "dft", "energy_above_hull_meV_per_atom": 1}, "notes_on_the_results": {"notes": ["By their coarse meshes of k-points, the list's energies can be several meV off.", "Spins are parallel out to 11.69 Å, and opposed in all of the Co–Co pairs at 11.80 Å and in none at 12.33 Å. The spins form alternating (001) layers, 11.8 Å apart.", "This is the lowest state found from eight collinear starts. The list's distances and energies, per Co, are from rougher runs with fewer k-points, on the structure relaxed from parallel spins. With the full k-points, and relaxed only where that promised a gain, this state lies 12.8 meV per Co below parallel spins. Relaxing this order promised next to no gain, so its structure is the one to which the parallel start relaxed. The list leaves out further states, from +34 up."]}}